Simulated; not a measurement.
{"material": "amorphous Si₀.₉Sc₀.₁O₁.₉₅ on InAlAs₂", "family": "amorphous insulators on silicon, germanium and other cubic channels", "design": {"channel": "InAlAs2", "host": "Si", "guest": "Sc", "share": 0.1, "nitrogen": 0}, "what": "one periodic stack of amorphous Si₀.₉Sc₀.₁O₁.₉₅ and InAlAs₂(001), with two interfaces", "formula": "Al24In24Sc6As40O119Si49", "method": "A stack is periodic, with two abrupt interfaces on InAlAs₂(001), and has no native oxide, interlayer, hydrogen or fixed charge. Both of the channel's faces end in Al and In. The insulator has just enough extra anions to take the electrons of the faces' cut bonds. The channel is an unstrained, ordered cell of eight atoms, and not a random alloy. The insulator was melted and quenched between the faces by the learned potential PET-MAD, with every mass set to 25 u, under restraints that keep the channel whole, its back bonds free of anions, the anions apart and the film unpolarised. Then r²SCAN relaxed it for up to about eight steps at one k-point, with the channel's inner planes held, and lined up the two sides by the potentials at their atoms. The insulator's edges are medians over 6 cells of the glass alone, which PET-MAD quenched and r²SCAN relaxed. They are from PBE0 with 1/ε∞ of exact exchange, in one snapshot of PET-MAD's zero-point and 300 K vibrations. The channel's edges are HSE06's at r²SCAN's lattice, with the valence edge raised as spin–orbit coupling raises r²SCAN's. The code is our DFT code, but for the channel's lattice and spin–orbit shift and the glass's ε∞, which are VASP's.", "check_against_measurements": {"summary": "This method failed its check, against internal photoemission from one group on 12 channels and photoemission from seven groups on silicon. Between channels, a change in the insulator's conduction edge over the channel's valence edge was 0.68 eV off (root mean square), where 0.5 was allowed and predicting no change gives 0.70. A change of insulator was 0.69 eV off for electrons, against 0.64, and 0.87 for holes, against 0.92. Without silica, both were about twice as far off as predicting no change. Against internal photoemission, the conduction edges of insulators other than silica lay 0.5 eV too low on silicon, on average, and 0.5 eV too high on germanium. Barriers for holes were 0.7 eV too high on average, and Al₂O₃'s and HfO₂'s on silicon 0.9 to 2.3 eV too high. Nine of the alloy channels weren't compared, SiGe among them. The channel's gap, which the barrier for electrons subtracts, is unchecked, as are the density, the permittivity and the bonds.", "properties": {}}, "caveats": ["The potential feels no long-range field, and it sets where the ions near the interface end up, and so the interface's dipole. Melting eight pairs again in r²SCAN moved their mean barriers by up to 0.7 eV, and the standard errors leave that out.", "A stack has a gap if r²SCAN gives it over 0.3 eV at its one k-point. The others are averaged in, and the mean is unsound if they are the majority.", "By our own rule, a cell is partly crystallised if its cations' strongest Bragg peak is over half a perfect crystal's. Glassy ones have 0.15 to 0.4 of it, and some lie between.", "The hybrid's gaps of these glasses can miss those of real films by about 2 eV either way. Silica's is 9.9 eV against a measured 8.9 (Afanas'ev and Stesmans, 2000)."], "this_stack": {"electron_barrier_ev": 3.106, "hole_barrier_ev": 4.664, "r2scan_gap_at_one_k_point_ev": 1.339}, "mean_of_all_stacks": {"electron_barrier_ev": 3.291, "hole_barrier_ev": 4.475, "percent_with_a_gap": 90.0}, "partly_crystallised": false, "strongest_bragg_peak_of_the_cations": 0.174, "mean_atom_of_the_channel_faces": {"bonds_to_insulator_anions": 2.125, "bonds_to_insulator_cations": 0.125, "bonds_along_the_face": 0.0, "share_with_under_four_bonds": 0.188}, "largest_force_left_ev_angstrom": 0.047, "quench_ps": 13.8, "structure_from_learned_potential": {"lattice_angstrom": [[11.771, 0.0, 0.0], [0.0, 11.771, 0.0], [0.0, 0.0, 33.681]], "sites_fractional": [["Al", 0.0009, 0.9871, 0.4358], ["In", 0.2767, 0.2783, 0.4237], ["Al", 0.9999, 0.4545, 0.4461], ["In", 0.1944, 0.7004, 0.4405], ["Al", 0.5138, 0.0417, 0.4581], ["In", 0.7781, 0.2424, 0.43], ["Al", 0.4869, 0.4889, 0.4369], ["In", 0.7769, 0.7893, 0.4177], ["As", 0.1128, 0.3819, 0.3889], ["As", 0.4003, 0.1169, 0.3951], ["As", 0.1123, 0.8594, 0.3909], ["As", 0.3807, 0.63, 0.3979], ["As", 0.6181, 0.3713, 0.3968], ["As", 0.8964, 0.1167, 0.384], ["As", 0.5945, 0.8814, 0.394], ["As", 0.8985, 0.6173, 0.3968], ["Al", 0.0022, 0.252, 0.3467], ["In", 0.2524, 0.9978, 0.3516], ["Al", 0.9971, 0.7439, 0.348], ["In", 0.2554, 0.5072, 0.3486], ["Al", 0.5027, 0.2481, 0.3504], ["In", 0.7419, 0.9967, 0.349], ["Al", 0.4984, 0.7498, 0.3499], ["In", 0.7516, 0.5028, 0.3517], ["As", 0.1142, 0.125, 0.3058], ["As", 0.3858, 0.375, 0.3058], ["As", 0.1142, 0.625, 0.3058], ["As", 0.3858, 0.875, 0.3058], ["As", 0.6142, 0.125, 0.3058], ["As", 0.8858, 0.375, 0.3058], ["As", 0.6142, 0.625, 0.3058], ["As", 0.8858, 0.875, 0.3058], ["Al", 0.0, 0.0, 0.2621], ["In", 0.25, 0.25, 0.2621], ["Al", 0.0, 0.5, 0.2621], ["In", 0.25, 0.75, 0.2621], ["Al", 0.5, 0.0, 0.2621], ["In", 0.75, 0.25, 0.2621], ["Al", 0.5, 0.5, 0.2621], ["In", 0.75, 0.75, 0.2621], ["As", 0.1142, 0.375, 0.2184], ["As", 0.3858, 0.125, 0.2184], ["As", 0.1142, 0.875, 0.2184], ["As", 0.3858, 0.625, 0.2184], ["As", 0.6142, 0.375, 0.2184], ["As", 0.8858, 0.125, 0.2184], ["As", 0.6142, 0.875, 0.2184], ["As", 0.8858, 0.625, 0.2184], ["Al", 0.0, 0.25, 0.1747], ["In", 0.25, 0.0, 0.1747], ["Al", 0.0, 0.75, 0.1747], ["In", 0.25, 0.5, 0.1747], ["Al", 0.5, 0.25, 0.1747], ["In", 0.75, 0.0, 0.1747], ["Al", 0.5, 0.75, 0.1747], ["In", 0.75, 0.5, 0.1747], ["As", 0.1142, 0.125, 0.1311], ["As", 0.3858, 0.375, 0.1311], ["As", 0.1142, 0.625, 0.1311], ["As", 0.3858, 0.875, 0.1311], ["As", 0.6142, 0.125, 0.1311], ["As", 0.8858, 0.375, 0.1311], ["As", 0.6142, 0.625, 0.1311], ["As", 0.8858, 0.875, 0.1311], ["Al", 0.9995, 0.0021, 0.0904], ["In", 0.2581, 0.2472, 0.0851], ["Al", 0.9951, 0.5069, 0.0886], ["In", 0.2536, 0.7494, 0.0857], ["Al", 0.5043, 0.0007, 0.0867], ["In", 0.749, 0.2533, 0.0868], ["Al", 0.5112, 0.4909, 0.087], ["In", 0.7448, 0.7545, 0.0859], ["As", 0.1036, 0.3752, 0.0465], ["As", 0.4123, 0.1353, 0.0397], ["As", 0.1174, 0.8893, 0.0475], ["As", 0.3931, 0.6128, 0.0423], ["As", 0.6146, 0.3677, 0.0405], ["As", 0.8885, 0.1211, 0.0453], ["As", 0.5928, 0.8639, 0.0423], ["As", 0.8992, 0.6419, 0.0434], ["Al", 0.0222, 0.2246, 0.0026], ["In", 0.2525, 0.022, 0.0064], ["Al", 0.9886, 0.7996, 0.9983], ["In", 0.2336, 0.5037, 0.0041], ["Al", 0.4867, 0.2138, 0.9658], ["In", 0.7621, 0.9656, 0.0115], ["Al", 0.4534, 0.6853, 0.9767], ["In", 0.7739, 0.4891, 0.01], ["O", 0.4838, 0.4193, 0.8833], ["Si", 0.106, 0.6469, 0.6907], ["O", 0.4528, 0.7532, 0.5356], ["O", 0.2236, 0.3688, 0.952], ["Si", 0.7091, 0.5783, 0.8859], ["O", 0.1396, 0.7602, 0.7137], ["Si", 0.7775, 0.0138, 0.4786], ["O", 0.0823, 0.3734, 0.4835], ["O", 0.1663, 0.6544, 0.5677], ["O", 0.9808, 0.5463, 0.7523], ["O", 0.2958, 0.3214, 0.61], ["Si", 0.7059, 0.8125, 0.6317], ["O", 0.5063, 0.0846, 0.6008], ["Si", 0.8449, 0.6816, 0.6888], ["O", 0.6411, 0.1039, 0.8653], ["O", 0.9195, 0.7812, 0.5396], ["Si", 0.1529, 0.8929, 0.5015], ["Si", 0.4541, 0.6162, 0.7137], ["O", 0.4728, 0.4492, 0.805], ["O", 0.2406, 0.95, 0.949], ["O", 0.9974, 0.1274, 0.7061], ["O", 0.1693, 0.0388, 0.859], ["Si", 0.0877, 0.4609, 0.7444], ["Si", 0.1623, 0.4628, 0.9207], ["Si", 0.5554, 0.4213, 0.8419], ["O", 0.611, 0.3039, 0.6654], ["O", 0.1265, 0.8766, 0.5496], ["O", 0.3696, 0.9353, 0.565], ["Sc", 0.9388, 0.2733, 0.5081], ["Si", 0.9225, 0.544, 0.8428], ["Si", 0.8704, 0.1178, 0.6885], ["Sc", 0.2016, 0.5628, 0.8222], ["O", 0.504, 0.5326, 0.4905], ["Si", 0.4741, 0.8909, 0.5336], ["Sc", 0.5557, 0.6235, 0.541], ["O", 0.0499, 0.5889, 0.8442], ["O", 0.228, 0.7903, 0.899], ["O", 0.3654, 0.514, 0.6299], ["O", 0.5308, 0.3406, 0.7344], ["Si", 0.6751, 0.1808, 0.828], ["O", 0.4688, 0.9312, 0.489], ["O", 0.3477, 0.7347, 0.6102], ["O", 0.1033, 0.4528, 0.5535], ["Si", 0.5233, 0.2512, 0.6979], ["Si", 0.4266, 0.7713, 0.8388], ["O", 0.768, 0.8255, 0.5892], ["O", 0.0037, 0.7662, 0.7748], ["O", 0.6194, 0.9262, 0.7471], ["O", 0.6489, 0.5212, 0.8469], ["Si", 0.918, 0.3697, 0.9333], ["O", 0.8532, 0.4629, 0.9586], ["O", 0.0459, 0.3422, 0.7243], ["O", 0.0294, 0.788, 0.6096], ["O", 0.358, 0.6535, 0.844], ["O", 0.8279, 0.6969, 0.7356], ["O", 0.5217, 0.7205, 0.734], ["O", 0.2554, 0.2153, 0.4837], ["O", 0.0771, 0.5746, 0.4737], ["Si", 0.2916, 0.2261, 0.6463], ["Si", 0.5229, 0.4587, 0.9277], ["Si", 0.624, 0.3562, 0.6218], ["O", 0.8358, 0.1374, 0.4872], ["Si", 0.6531, 0.0616, 0.7423], ["O", 0.2379, 0.7861, 0.4941], ["Si", 0.373, 0.2065, 0.5108], ["O", 0.5633, 0.1267, 0.713], ["O", 0.3975, 0.5174, 0.7401], ["O", 0.5125, 0.3566, 0.9581], ["O", 0.1888, 0.5729, 0.9484], ["O", 0.3497, 0.1812, 0.951], ["O", 0.3454, 0.2991, 0.7674], ["O", 0.9627, 0.3801, 0.6184], ["Si", 0.5925, 0.7964, 0.9112], ["O", 0.0837, 0.111, 0.4472], ["O", 0.7331, 0.065, 0.5886], ["Si", 0.137, 0.7805, 0.7627], ["Si", 0.2635, 0.2002, 0.7837], ["Si", 0.866, 0.2839, 0.6228], ["Si", 0.8982, 0.2878, 0.8515], ["O", 0.2363, 0.495, 0.8818], ["O", 0.6342, 0.4947, 0.6172], ["O", 0.8517, 0.9426, 0.4445], ["O", 0.6496, 0.514, 0.924], ["O", 0.0336, 0.4265, 0.9134], ["O", 0.2123, 0.2377, 0.8259], ["Si", 0.0984, 0.2197, 0.7126], ["O", 0.5482, 0.5558, 0.6856], ["O", 0.1826, 0.9088, 0.7717], ["O", 0.5662, 0.7551, 0.9555], ["O", 0.8501, 0.3154, 0.8957], ["O", 0.7647, 0.9197, 0.5138], ["O", 0.0935, 0.7759, 0.9643], ["Si", 0.6148, 0.0021, 0.5967], ["O", 0.8834, 0.3646, 0.4565], ["O", 0.6272, 0.9244, 0.6363], ["O", 0.9539, 0.2655, 0.9611], ["O", 0.8678, 0.0283, 0.6509], ["O", 0.3973, 0.3314, 0.5275], ["Si", 0.6431, 0.5835, 0.6533], ["O", 0.6065, 0.2991, 0.8312], ["Si", 0.9181, 0.6591, 0.77], ["O", 0.3398, 0.8811, 0.8297], ["O", 0.5277, 0.7887, 0.8066], ["O", 0.2198, 0.0115, 0.4983], ["O", 0.0621, 0.1683, 0.5234], ["O", 0.5066, 0.3378, 0.5982], ["O", 0.8726, 0.8694, 0.9822], ["O", 0.3818, 0.4002, 0.4571], ["O", 0.3391, 0.1413, 0.5504], ["O", 0.0405, 0.8961, 0.4763], ["Si", 0.0784, 0.6609, 0.6032], ["O", 0.6814, 0.7126, 0.8892], ["O", 0.4388, 0.031, 0.8896], ["O", 0.9429, 0.9753, 0.5776], ["O", 0.5862, 0.9244, 0.5579], ["O", 0.266, 0.5168, 0.5047], ["O", 0.8946, 0.3991, 0.5446], ["O", 0.1508, 0.5286, 0.7074], ["O", 0.0092, 0.2079, 0.8527], ["O", 0.8541, 0.6213, 0.8096], ["O", 0.4745, 0.1617, 0.4849], ["Si", 0.8645, 0.0568, 0.6038], ["Si", 0.2253, 0.2297, 0.9467], ["Si", 0.3079, 0.9449, 0.7864], ["O", 0.6213, 0.7031, 0.6301], ["O", 0.8079, 0.2121, 0.8271], ["Si", 0.522, 0.8355, 0.7606], ["O", 0.1726, 0.1735, 0.7491], ["O", 0.1667, 0.4463, 0.782], ["Si", 0.3901, 0.4551, 0.5069], ["O", 0.8443, 0.5617, 0.8824], ["O", 0.6602, 0.0506, 0.4574], ["O", 0.4397, 0.565, 0.9418], ["O", 0.7778, 0.0778, 0.7212], ["Sc", 0.282, 0.7649, 0.558], ["O", 0.2147, 0.6887, 0.7834], ["O", 0.6483, 0.1175, 0.786], ["O", 0.3541, 0.6677, 0.6856], ["O", 0.9751, 0.6541, 0.6765], ["O", 0.3242, 0.7462, 0.9635], ["O", 0.4002, 0.8966, 0.7551], ["O", 0.1757, 0.2304, 0.6719], ["Si", 0.98, 0.4498, 0.5768], ["O", 0.5812, 0.1241, 0.9425], ["Si", 0.0001, 0.8557, 0.5691], ["O", 0.4176, 0.5062, 0.5578], ["Si", 0.4356, 0.4003, 0.7623], ["Sc", 0.2906, 0.9603, 0.8867], ["O", 0.1674, 0.6404, 0.644], ["O", 0.2977, 0.0995, 0.6244], ["O", 0.4711, 0.7856, 0.8851], ["O", 0.7684, 0.5775, 0.672], ["O", 0.9186, 0.4094, 0.8299], ["Si", 0.2123, 0.8138, 0.9468], ["O", 0.7417, 0.3118, 0.6038], ["O", 0.9152, 0.1814, 0.5956], ["O", 0.6979, 0.7029, 0.5289], ["Si", 0.3186, 0.6385, 0.6409], ["Si", 0.392, 0.416, 0.5965], ["Sc", 0.3164, 0.6395, 0.904], ["O", 0.7979, 0.7946, 0.6663], ["O", 0.3995, 0.2422, 0.6761], ["Si", 0.1335, 0.4827, 0.5074], ["Si", 0.1454, 0.1266, 0.4897], ["O", 0.6321, 0.9265, 0.9099], ["O", 0.1739, 0.2168, 0.9033], ["O", 0.9726, 0.5785, 0.5953], ["Si", 0.1388, 0.171, 0.8595], ["O", 0.151, 0.1683, 0.9826], ["Si", 0.3751, 0.0641, 0.5869], ["Si", 0.5693, 0.0493, 0.9021], ["O", 0.8461, 0.2422, 0.6681], ["O", 0.3287, 0.0794, 0.7901], ["Si", 0.7821, 0.806, 0.5412]]}, "structure_after_r2scan": {"lattice_angstrom": [[11.771, 0.0, 0.0], [0.0, 11.771, 0.0], [0.0, 0.0, 33.681]], "sites_fractional": [["Al", 0.9877, 0.9936, 0.4363], ["In", 0.2646, 0.2766, 0.4251], ["Al", 0.9951, 0.457, 0.4469], ["In", 0.1879, 0.7008, 0.4391], ["Al", 0.5025, 0.068, 0.4638], ["In", 0.7713, 0.2465, 0.43], ["Al", 0.4747, 0.4857, 0.4376], ["In", 0.7693, 0.786, 0.4199], ["As", 0.1067, 0.3826, 0.3895], ["As", 0.3981, 0.1217, 0.3981], ["As", 0.1059, 0.8642, 0.3922], ["As", 0.3739, 0.6287, 0.3982], ["As", 0.6117, 0.3739, 0.3977], ["As", 0.8879, 0.1186, 0.3842], ["As", 0.5898, 0.8789, 0.3951], ["As", 0.896, 0.6198, 0.3976], ["Al", 0.9997, 0.25, 0.3467], ["In", 0.2519, 0.9969, 0.3526], ["Al", 0.9965, 0.745, 0.348], ["In", 0.2523, 0.5044, 0.3484], ["Al", 0.5011, 0.2482, 0.3507], ["In", 0.7376, 0.9913, 0.349], ["Al", 0.4982, 0.7483, 0.3497], ["In", 0.7507, 0.5029, 0.3518], ["As", 0.1142, 0.125, 0.3058], ["As", 0.3858, 0.375, 0.3058], ["As", 0.1142, 0.625, 0.3058], ["As", 0.3858, 0.875, 0.3058], ["As", 0.6142, 0.125, 0.3058], ["As", 0.8858, 0.375, 0.3058], ["As", 0.6142, 0.625, 0.3058], ["As", 0.8858, 0.875, 0.3058], ["Al", 0.0, 0.0, 0.2621], ["In", 0.25, 0.25, 0.2621], ["Al", 0.0, 0.5, 0.2621], ["In", 0.25, 0.75, 0.2621], ["Al", 0.5, 0.0, 0.2621], ["In", 0.75, 0.25, 0.2621], ["Al", 0.5, 0.5, 0.2621], ["In", 0.75, 0.75, 0.2621], ["As", 0.1142, 0.375, 0.2184], ["As", 0.3858, 0.125, 0.2184], ["As", 0.1142, 0.875, 0.2184], ["As", 0.3858, 0.625, 0.2184], ["As", 0.6142, 0.375, 0.2184], ["As", 0.8858, 0.125, 0.2184], ["As", 0.6142, 0.875, 0.2184], ["As", 0.8858, 0.625, 0.2184], ["Al", 0.0, 0.25, 0.1747], ["In", 0.25, 0.0, 0.1747], ["Al", 0.0, 0.75, 0.1747], ["In", 0.25, 0.5, 0.1747], ["Al", 0.5, 0.25, 0.1747], ["In", 0.75, 0.0, 0.1747], ["Al", 0.5, 0.75, 0.1747], ["In", 0.75, 0.5, 0.1747], ["As", 0.1142, 0.125, 0.1311], ["As", 0.3858, 0.375, 0.1311], ["As", 0.1142, 0.625, 0.1311], ["As", 0.3858, 0.875, 0.1311], ["As", 0.6142, 0.125, 0.1311], ["As", 0.8858, 0.375, 0.1311], ["As", 0.6142, 0.625, 0.1311], ["As", 0.8858, 0.875, 0.1311], ["Al", 0.9991, 0.0015, 0.0901], ["In", 0.2582, 0.2459, 0.0848], ["Al", 0.996, 0.5041, 0.0883], ["In", 0.2529, 0.749, 0.0862], ["Al", 0.5054, 0.9985, 0.0855], ["In", 0.7459, 0.256, 0.0868], ["Al", 0.5107, 0.4905, 0.0868], ["In", 0.7442, 0.7545, 0.086], ["As", 0.1001, 0.3677, 0.046], ["As", 0.4089, 0.1326, 0.038], ["As", 0.1144, 0.8837, 0.0474], ["As", 0.3884, 0.6105, 0.0424], ["As", 0.6077, 0.3651, 0.0394], ["As", 0.8824, 0.1187, 0.0462], ["As", 0.5903, 0.8581, 0.0413], ["As", 0.8962, 0.6375, 0.0438], ["Al", 0.0135, 0.2184, 0.0029], ["In", 0.2472, 0.0148, 0.0051], ["Al", 0.9829, 0.7905, 0.9997], ["In", 0.2281, 0.4992, 0.0041], ["Al", 0.4704, 0.1929, 0.963], ["In", 0.7579, 0.9642, 0.0112], ["Al", 0.4436, 0.6694, 0.9756], ["In", 0.7661, 0.489, 0.0099], ["O", 0.4654, 0.4106, 0.8817], ["Si", 0.0926, 0.6358, 0.6882], ["O", 0.4394, 0.7558, 0.5312], ["O", 0.2126, 0.3532, 0.9497], ["Si", 0.6959, 0.5562, 0.8847], ["O", 0.1276, 0.7478, 0.712], ["Si", 0.7666, 0.0187, 0.4791], ["O", 0.0795, 0.3761, 0.4843], ["O", 0.1446, 0.6551, 0.5648], ["O", 0.9646, 0.5323, 0.7509], ["O", 0.2853, 0.2995, 0.6093], ["Si", 0.6936, 0.8024, 0.6305], ["O", 0.4904, 0.0739, 0.6036], ["Si", 0.83, 0.6694, 0.6874], ["O", 0.627, 0.0817, 0.8632], ["O", 0.908, 0.7812, 0.5382], ["Si", 0.1386, 0.8937, 0.5013], ["Si", 0.4348, 0.601, 0.7108], ["O", 0.4641, 0.4408, 0.8026], ["O", 0.2303, 0.9354, 0.9483], ["O", 0.9798, 0.1167, 0.7069], ["O", 0.1493, 0.0224, 0.8578], ["Si", 0.0726, 0.4496, 0.7425], ["Si", 0.151, 0.449, 0.9198], ["Si", 0.5381, 0.4028, 0.8406], ["O", 0.5871, 0.2881, 0.6624], ["O", 0.1143, 0.876, 0.5495], ["O", 0.3544, 0.9281, 0.5656], ["Sc", 0.9337, 0.2733, 0.5073], ["Si", 0.9085, 0.5306, 0.8416], ["Si", 0.8543, 0.1081, 0.688], ["Sc", 0.1863, 0.5502, 0.821], ["O", 0.4928, 0.5396, 0.4883], ["Si", 0.4595, 0.893, 0.5332], ["Sc", 0.5471, 0.6282, 0.5373], ["O", 0.035, 0.5775, 0.8426], ["O", 0.2143, 0.7749, 0.8987], ["O", 0.3372, 0.4942, 0.6211], ["O", 0.5135, 0.3254, 0.7329], ["Si", 0.6541, 0.1643, 0.8268], ["O", 0.4546, 0.9524, 0.4914], ["O", 0.3346, 0.7179, 0.6063], ["O", 0.0916, 0.4501, 0.5548], ["Si", 0.5043, 0.2362, 0.6963], ["Si", 0.4089, 0.7562, 0.837], ["O", 0.7553, 0.8198, 0.5882], ["O", 0.9881, 0.7513, 0.7727], ["O", 0.6009, 0.9117, 0.7451], ["O", 0.6425, 0.491, 0.846], ["Si", 0.9061, 0.3609, 0.9335], ["O", 0.8445, 0.4569, 0.9585], ["O", 0.0294, 0.3308, 0.7232], ["O", 0.0132, 0.7849, 0.609], ["O", 0.3408, 0.6386, 0.8422], ["O", 0.8111, 0.682, 0.7343], ["O", 0.4948, 0.71, 0.7309], ["O", 0.247, 0.2127, 0.4854], ["O", 0.0647, 0.5771, 0.4755], ["Si", 0.2736, 0.2107, 0.6461], ["Si", 0.5084, 0.4411, 0.9267], ["Si", 0.6055, 0.3437, 0.6194], ["O", 0.8299, 0.1396, 0.4879], ["Si", 0.636, 0.0469, 0.7406], ["O", 0.2226, 0.7868, 0.4932], ["Si", 0.3561, 0.2148, 0.5158], ["O", 0.5465, 0.1125, 0.7114], ["O", 0.3808, 0.5022, 0.738], ["O", 0.4981, 0.3354, 0.9556], ["O", 0.1799, 0.5587, 0.9474], ["O", 0.3331, 0.1616, 0.9481], ["O", 0.3324, 0.2868, 0.7703], ["O", 0.9466, 0.3766, 0.6186], ["Si", 0.5777, 0.7759, 0.9088], ["O", 0.0723, 0.1163, 0.4491], ["O", 0.7176, 0.0602, 0.59], ["Si", 0.1213, 0.7673, 0.7609], ["Si", 0.2459, 0.1887, 0.7839], ["Si", 0.8515, 0.2786, 0.623], ["Si", 0.8791, 0.2758, 0.8518], ["O", 0.2221, 0.4825, 0.8804], ["O", 0.6148, 0.4817, 0.6165], ["O", 0.8382, 0.9472, 0.4449], ["O", 0.6365, 0.4934, 0.923], ["O", 0.0218, 0.4145, 0.9127], ["O", 0.1876, 0.2235, 0.8253], ["Si", 0.082, 0.2084, 0.7117], ["O", 0.5343, 0.5449, 0.6841], ["O", 0.164, 0.8963, 0.7709], ["O", 0.5559, 0.737, 0.9537], ["O", 0.8354, 0.3054, 0.8964], ["O", 0.7525, 0.9256, 0.5148], ["O", 0.0869, 0.76, 0.966], ["Si", 0.6005, 0.9944, 0.5979], ["O", 0.8792, 0.3663, 0.4568], ["O", 0.6153, 0.9139, 0.6367], ["O", 0.942, 0.2581, 0.9619], ["O", 0.8556, 0.0199, 0.6503], ["O", 0.3468, 0.3433, 0.5358], ["Si", 0.6284, 0.5721, 0.6515], ["O", 0.5723, 0.2739, 0.8311], ["Si", 0.9018, 0.6444, 0.7684], ["O", 0.3213, 0.8659, 0.8287], ["O", 0.5084, 0.7742, 0.8041], ["O", 0.2085, 0.0104, 0.4991], ["O", 0.0557, 0.1699, 0.5257], ["O", 0.4947, 0.3227, 0.5924], ["O", 0.8699, 0.8654, 0.9838], ["O", 0.3735, 0.3968, 0.4623], ["O", 0.3305, 0.1365, 0.5527], ["O", 0.0251, 0.9029, 0.4771], ["Si", 0.0599, 0.6577, 0.6013], ["O", 0.6625, 0.6896, 0.8861], ["O", 0.4239, 0.0099, 0.8875], ["O", 0.929, 0.9726, 0.577], ["O", 0.5716, 0.9182, 0.5589], ["O", 0.2559, 0.5299, 0.507], ["O", 0.8822, 0.3957, 0.5441], ["O", 0.1346, 0.5169, 0.7052], ["O", 0.9852, 0.1888, 0.8526], ["O", 0.8388, 0.6065, 0.8083], ["O", 0.4695, 0.1883, 0.4926], ["Si", 0.8504, 0.0523, 0.6036], ["Si", 0.2097, 0.2148, 0.9449], ["Si", 0.2889, 0.9326, 0.786], ["O", 0.61, 0.6923, 0.6281], ["O", 0.7828, 0.2085, 0.8272], ["Si", 0.5014, 0.8229, 0.7583], ["O", 0.1601, 0.1644, 0.7476], ["O", 0.1525, 0.4352, 0.7799], ["Si", 0.3788, 0.4642, 0.5082], ["O", 0.8319, 0.5475, 0.8817], ["O", 0.6484, 0.0626, 0.46], ["O", 0.4271, 0.547, 0.9421], ["O", 0.7606, 0.0649, 0.7197], ["Sc", 0.2685, 0.758, 0.5549], ["O", 0.1996, 0.6764, 0.7818], ["O", 0.6329, 0.1019, 0.7843], ["O", 0.3357, 0.643, 0.6806], ["O", 0.9608, 0.6443, 0.6755], ["O", 0.3157, 0.7312, 0.9618], ["O", 0.3814, 0.8881, 0.7542], ["O", 0.1557, 0.2181, 0.6706], ["Si", 0.9658, 0.4456, 0.5768], ["O", 0.5652, 0.102, 0.9403], ["Si", 0.9878, 0.8541, 0.5683], ["O", 0.4258, 0.5058, 0.5551], ["Si", 0.4209, 0.3873, 0.7613], ["Sc", 0.2721, 0.9459, 0.8859], ["O", 0.1501, 0.6301, 0.6409], ["O", 0.2794, 0.082, 0.6257], ["O", 0.4552, 0.766, 0.8832], ["O", 0.754, 0.5656, 0.6701], ["O", 0.9066, 0.3954, 0.8298], ["Si", 0.2024, 0.799, 0.9466], ["O", 0.7278, 0.3046, 0.6037], ["O", 0.9024, 0.1765, 0.5962], ["O", 0.6894, 0.7064, 0.5252], ["Si", 0.3011, 0.6188, 0.6354], ["Si", 0.3747, 0.3937, 0.5884], ["Sc", 0.3053, 0.6249, 0.903], ["O", 0.7843, 0.7833, 0.6654], ["O", 0.3776, 0.2259, 0.6776], ["Si", 0.1237, 0.4878, 0.509], ["Si", 0.1358, 0.1262, 0.4914], ["O", 0.618, 0.9054, 0.907], ["O", 0.1519, 0.1979, 0.9027], ["O", 0.9539, 0.5752, 0.5942], ["Si", 0.1159, 0.154, 0.8588], ["O", 0.1395, 0.1573, 0.9825], ["Si", 0.3602, 0.054, 0.5886], ["Si", 0.5545, 0.0279, 0.8998], ["O", 0.8308, 0.2337, 0.6681], ["O", 0.3089, 0.0668, 0.7911], ["Si", 0.7712, 0.808, 0.5398]]}, "definitions": "The barrier for holes is the channel's valence edge less the insulator's, and that for electrons is the insulator's conduction edge less the channel's. By our own rule, the glass's valence edge passes over one filled level for every 20 anions, which in oxides usually puts it 0.2 to 0.7 eV under the highest, and with nitrogen can put it further. Its conduction edge passes over up to as many empty levels that are spread over fewer than ten atoms.", "run_times": ["r²SCAN and HSE06 on the channel's crystal in our DFT code (8 atoms): 322 s on 16 vCPUs (Intel Xeon).", "melt, quench and vibrations of the glass with PET-MAD, 6 runs (115 atoms): 929 to 3,135 s each on 4 vCPUs (AMD EPYC, Intel Xeon).", "r²SCAN relaxation of the glass in our DFT code, 6 runs (115 atoms): 183 to 496 s each on 16 vCPUs (AMD EPYC, Intel Xeon).", "levels of the glass in our DFT code, once with HSE06 and twice with dielectric-dependent PBE0, 6 runs (115 atoms): 244 to 432 s each on 16 vCPUs (AMD EPYC, Intel Xeon).", "melt and quench of the insulator on the channel with PET-MAD, 10 runs (262 atoms): 617 to 1,680 s each on 16 vCPUs (AMD EPYC, Intel Xeon).", "r²SCAN relaxation of the stack in our DFT code, 10 runs (262 atoms): 230 to 549 s each on 16 vCPUs (AMD EPYC, Intel Xeon)."]}